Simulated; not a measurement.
{"formula": "Tl3Pr2NdTe6", "space_group": "C2/m", "property": "relaxed structure and formation energy", "method": {"name": "r²SCAN+rVV10", "program": "our DFT code"}, "notes": ["A learned potential took the relaxation's first steps, and DFT finished it. No distortion of lower symmetry was looked for, except any that an order of spins or orbitals brings, so the crystal may be unstable against one.", "The values with spin–orbit coupling rest on a further run, with no atom moved. All the others leave it out. In our tests on six compounds, our DFT code and VASP differed by 0.01 eV per atom on average in the coupling's effect on the formation energy.", "The hull is built from a list of measured and predicted phases of these elements, in the same method. Most of those were relaxed by a learned potential and then loosely by DFT, which in a few left the potential's cell as it was.", "A label such as Tl1 counts that element's sites, in the structure's order.", "Our list of phases has no other structure of this formula, so none was compared.", "Pr and Nd are calculated as trivalent, with their 4f electrons held in the core, so those moments and levels are left out. Their PAW files are pslibrary's, regenerated with an added f projector that was set by agreement with VASP.", "Holding 4f in the core leaves false steps in formation energy from one lanthanide to the next. The energy above the hull mostly cancels these steps. A frozen 4f shell overstates the lanthanides' contraction. In our r²SCAN tests against measured cells, insulators' volumes were typically 2% too large with Pr or Nd and 1 to 2% too small with Dy to Tm, against 0.5% too large with Y, La or Lu.", "Without spin–orbit coupling, a narrow gap in r²SCAN+rVV10 of a compound of Sb, Te, Hg or Tl can be too wide as well as too narrow.", "With spin–orbit coupling a gap in r²SCAN+rVV10 is usually too narrow, so it needn't be nearer the real one than the gap without.", "Its values with spin–orbit coupling are our DFT code's without it, plus the changes that VASP finds in r²SCAN, since our DFT code can't add it with our PAW files that hold 4f electrons in the core."], "structure": {"cell": {"a": 7.881, "b": 13.651, "c": 8.49, "beta": 108.02}, "sites": [["Tl", "2a", 0, 0, 0], ["Tl", "4g", 0, 0.3328, 0], ["Pr", "4h", 0, 0.1666, 0.5], ["Nd", "2d", 0, 0.5, 0.5], ["Te", "4i", 0.2436, 0, 0.7251], ["Te", "8j", 0.2406, 0.3342, 0.7245]], "relaxed_in": "r²SCAN+rVV10", "before_relaxation": {"source": "a calculated one from the Alexandria database", "space_group": "C2/m", "cell": {"a": 7.953, "b": 13.775, "c": 8.595, "beta": 107.96}, "sites": [["Tl", "2a", 0, 0, 0], ["Tl", "4g", 0, 0.3328, 0], ["Pr", "4h", 0, 0.1666, 0.5], ["Nd", "2d", 0, 0.5, 0.5], ["Te", "4i", 0.2424, 0, 0.7219], ["Te", "8j", 0.2397, 0.3342, 0.7215]]}}, "values": {"formation_energy_eV_per_atom": -1.254, "energy_above_hull_meV_per_atom": 0, "band_gap_eV": 0.72, "gap_is_direct": false, "least_direct_gap_eV": 1.5, "density_g_per_cm3": 6.9, "volume_Å3_per_atom": 36.19, "magnetic_order_without_4f_moments": "none", "formation_energy_with_spin_orbit_eV_per_atom": -1.216, "band_gap_with_spin_orbit_eV": 0.61, "least_direct_gap_with_spin_orbit_eV": 1.33, "dimensions_of_bonding": 3, "is_polar": false, "nearest_neighbours_Å": {"Nd–Te": 3.18, "Pr–Te": 3.2, "Tl–Te": 3.44}, "neighbours": {"Tl1": "6 Te (4 at 3.44 and 2 at 3.45 Å) [TlTe₆ octahedron, angles 82 to 98°]", "Tl2": "6 Te (4 at 3.44 and 2 at 3.45 Å) [TlTe₆ octahedron, angles 82 to 97°]", "Pr": "6 Te at 3.20 Å [PrTe₆ octahedron]", "Nd": "6 Te at 3.18 Å [NdTe₆ octahedron]", "Te1": "1 Nd at 3.18 Å, 2 Pr at 3.20 Å and 3 Tl (2 at 3.44 and 1 at 3.45 Å)", "Te2": "1 Nd at 3.18 Å, 2 Pr at 3.20 Å and 3 Tl (2 at 3.44 and 1 at 3.45 Å)"}, "lowest_mixture_of_other_formulas": [{"formula": "TlPrTe2", "space_group": "R-3m", "share_of_atoms": 0.667, "formation_energy_eV_per_atom": -1.254, "structure_is_from": "the Materials Project"}, {"formula": "TlNdTe2", "space_group": "R-3m", "share_of_atoms": 0.333, "formation_energy_eV_per_atom": -1.254, "structure_is_from": "the Materials Project"}], "energy_above_that_mixture_meV_per_atom": 0}, "notes_on_the_results": {"notes": ["Through its 6 Te, each Tl shares edges with 6 Tl, 4 Pr and 2 Nd, and corners with 4 Pr and 2 Nd. Through its 6 Te, Pr shares edges with 6 Tl, 3 Pr and 3 Nd, and corners with 6 Tl. Through its 6 Te, Nd shares edges with 6 Tl and 6 Pr, and corners with 6 Tl.", "The formation energy is relative to hcp Tl, double hcp Pr, double hcp Nd and trigonal Te.", "No moments survive from a start with parallel spins.", "The band gap is indirect, from the zone-boundary point k = (0, 0, 0.5) to the zone-boundary point k = (0.5, 0.5, −0.5). The least direct gap lies at the zone-boundary point k = (0, 0, 0.5). Here k is in the reciprocal axes of the conventional cell.", "In VASP's r²SCAN, the gap with spin–orbit coupling is 0.65 eV, against 0.76 eV without it. Its band edges weren't searched for again with spin–orbit coupling, so its gap with that may be too wide."], "on_the_method": {"known_error": "On compounds with a large volume per atom in our tests, it missed measured formation enthalpies by 0.06 eV per atom and volumes by 1.7% on average. Its competing phases and elements may have used any of our builds. Put on one zero, their energies agreed within 0.13 meV per atom in nine of ten, but about one magnetic run in fifty ended in another state."}}, "run_times": {"relaxation_and_ground_state": ["The learned potential PET-OMat, first guess at the structure, which DFT may not use (12 atoms): 13 s on 4 vCPUs (Intel Xeon).", "Our DFT code, r²SCAN+rVV10 single point (12 atoms, 3×3×3 k-mesh, spin-polarised): 33 s on 4 vCPUs (Intel Xeon).", "Our DFT code, r²SCAN+rVV10 relaxation, 2 runs (12 atoms): 11 s (3×3×3 k-mesh, 5 steps) and 17 s (100 k-points, 2 steps) on 16 vCPUs (Intel Xeon).", "Our DFT code, r²SCAN+rVV10 single point with band energies, 2 runs (12 atoms, 4×4×4 k-mesh): 20 s (bands at 72 k-points) and 41 s (bands at 119 k-points) on 16 vCPUs (Intel Xeon)."]}}